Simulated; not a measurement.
{"formula": "Al2Sn2S5", "space_group": "Pna2_1", "property": "Mössbauer parameters", "of": {"nucleus": "119Sn"}, "method": {"name": "r²SCAN", "program": "dft", "known_error": "In our tests its isomer shifts missed 27 measured ones by 0.12 mm/s on average, and its splittings were typically a quarter off, and too large for tin(II)."}, "notes": ["The parameters are for atoms at rest. Velocities are for the γ ray of 23.87 keV. The splitting has the sign of eQVzz, for the excited level's tabulated quadrupole moment Q of −132 mb (Stone, IAEA, INDC(NDS)-0833, 2021). A site's number counts its element's sites in the structure's order.", "The isomer shift is against CaSnO₃ or SnO₂, from the density at the nucleus by a straight line that is fitted to the measured shifts of 27 sites. How well it ranks similar crystals hasn't been tested.", "Spin–orbit coupling is left out, which can move the gradients at and beside Sn. In our tests it moved some heavy elements' by next to nothing, and Bi's in Bi₂Se₃ by over half.", "The remaining notes are on the crystal's structure and ground state.", "The gap in r²SCAN is typically 20 to 30% too narrow, by our tests."], "values": {"sites": {"Sn1": {"isomer_shift_mm_per_s": 3.48, "quadrupole_splitting_mm_per_s": 1.07, "Vzz_1e21_V_per_m2": -12.6, "asymmetry": 0.41, "Vzz_axis": "at 42° to its shortest bond (to S)"}, "Sn2": {"isomer_shift_mm_per_s": 3.54, "quadrupole_splitting_mm_per_s": 1.01, "Vzz_1e21_V_per_m2": -12.1, "asymmetry": 0.16, "Vzz_axis": "at 40° to its shortest bond (to S)"}}, "mean_isomer_shift_mm_per_s": 3.51}, "structure": {"cell": {"a": 12.573, "b": 6.327, "c": 10.958}, "sites": [["Al", "4a", 0.1815, 0.1502, 0], ["Al", "4a", 0.2321, 0.6463, 0.1668], ["Sn", "4a", 0.0157, 0.4496, 0.5245], ["Sn", "4a", 0.039, 0.0475, 0.298], ["S", "4a", 0.0084, 0.1409, 0.0586], ["S", "4a", 0.0634, 0.6456, 0.2419], ["S", "4a", 0.172, 0.986, 0.8151], ["S", "4a", 0.2133, 0.4847, 0.6381], ["S", "4a", 0.2269, 0.4893, 0.9837]], "relaxed_in": "r²SCAN", "starting_structure": "a guess, made by putting other elements into another crystal's structure, and relaxing or resizing it with learned potentials"}, "ground_state": {"method": "r²SCAN", "program": "dft", "energy_above_hull_meV_per_atom": 0, "magnetic_order": "none"}, "notes_on_the_results": {"notes": ["By Löwdin's projections, Sn1's valence shell holds 1.81 s and 1.65 p electrons, of which the p orbital along the axis of Vzz holds 0.66 electrons, and the two across it 0.50 each on average; Sn2's valence shell holds 1.82 s and 1.64 p electrons, of which the p orbital along the axis of Vzz holds 0.66 electrons, and the two across it 0.49 each on average. These counts move charge from anions to cations, so they compare only between sites with like neighbours, and to about 0.03 electron. In our tests an imbalance of under 0.2 electron followed the gradient poorly. In a few test crystals an s electron was worth about +3.6 mm/s of shift, and a p electron −0.4."]}, "run_times": {"this_property": ["r²SCAN single point with electric field gradients (36 atoms, 54 k-points): 27 s on 16 vCPUs (AMD EPYC).", "r²SCAN single point (36 atoms, 54 k-points): 48 s on 16 vCPUs (AMD EPYC).", "Together these used 20 vCPU-minutes."]}}